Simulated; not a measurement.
{"formula": "Cs4Au3Tl", "space_group": "Pmm2", "property": "band gap", "method": {"name": "HSE06, without phonons or spin–orbit coupling", "program": "dft", "known_error": "In our tests HSE06 closed several narrow gaps, of up to 0.3 eV, and an optical one of 0.75 eV. A zero can also be false where the real crystal has a lower symmetry."}, "values": {"band_gap_eV": 0.0, "band_gap_with_spin_orbit_eV": null}, "structure": {"cell": {"a": 4.992, "b": 5.196, "c": 13.383}, "sites": [["Cs", "1a", 0, 0, 0], ["Cs", "1b", 0, 0.5, 0.4789], ["Cs", "1c", 0.5, 0, 0.6787], ["Cs", "1d", 0.5, 0.5, 0.2172], ["Au", "1a", 0, 0, 0.2886], ["Au", "1b", 0, 0.5, 0.7902], ["Au", "1c", 0.5, 0, 0.4041], ["Tl", "1d", 0.5, 0.5, 0.892]], "relaxed_in": "r²SCAN", "starting_structure": "a calculated one from the Alexandria database"}, "ground_state": {"method": "r²SCAN", "program": "dft", "energy_above_hull_meV_per_atom": 47, "band_gap_eV": 0.0, "band_gap_with_spin_orbit_eV": 0.0, "magnetic_order": "none"}, "notes_on_the_results": {"notes": ["HSE06 with spin–orbit coupling wasn't run, since so plain a metal would have no gap with it either.", "The remaining notes are on the crystal's structure and ground state.", "Spin–orbit coupling takes the ground state's density of states at the Fermi level from 0.38 to 0.30 per eV per atom."]}, "run_times": {"this_property": ["HSE06 single point with band energies (8 atoms, 50 k-points, bands at 10 k-points): 53 s on 16 vCPUs (Intel Xeon)."]}}